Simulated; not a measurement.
{"formula": "VB3", "space_group": "R-3m", "property": "orbital make-up of the electronic states", "method": {"name": "r²SCAN, with Löwdin's projections of the states", "program": "our DFT code", "known_error": "In our tests on 61 crystals, our DFT code and VASP agreed within 0.05 eV on a centre and 1 point on a share nine times in ten, but another choice of orbitals often changes a share by 10 to 60% of itself, and typically moves a centre by 0.1 eV, or by 0.3 for an early metal's d and 0.7 for a metal's p."}, "notes": ["Our DFT code projects the states on free atoms' orbitals, made orthogonal by Löwdin's method, and our own script averages over energy, so counts and shares are approximate.", "A shell's centre is the mean energy of the middle 80% of its filled states, over all its element's atoms, and its marks are the means around their 10% and 90% points. Its count includes its share of the bonds, so a formally empty shell has one too.", "Energies are from the Fermi level, and states are counted down to −17 eV. A shell may have gaps between its marks, so its centre is a mean and needn't be a level. Weight in a distant band can pull a mark far out, and the centre too.", "Densities of states are of both spins, and are converged to about 5%, except beside narrow peaks and in dips. Those at the Fermi level are averaged over about 0.1 eV, so beside a steep edge they take in its tail.", "The rest of the states lies in shells that aren't named, such as most elements' outer s, or in no orbital, as between the atoms. Most metals' empty p shells aren't projected on, so their neighbours' counts and shares take in part of that weight."], "caution": "The crystal's structure or ground state is in some doubt; see the notes after the results.", "structure": {"cell": {"a": 2.934, "c": 24.955}, "sites": [["V", "6c", 0, 0, 0.0603], ["B", "6c", 0, 0, 0.1461], ["B", "6c", 0, 0, 0.215], ["B", "6c", 0, 0, 0.334]], "relaxed_in": "r²SCAN", "starting_structure": "a calculated one from the Open Quantum Materials Database"}, "values": {"filled_shells": {"V 3d": {"electrons_per_atom": 3.9, "centre_eV": -2.71, "lower_mark_eV": -6.7, "upper_mark_eV": -0.5}, "B 2p": {"electrons_per_atom": 2.5, "centre_eV": -5.65, "lower_mark_eV": -11.3, "upper_mark_eV": -2.0}}, "states_at_the_fermi_level_per_eV_per_atom": 0.13, "mean_states_per_eV_per_atom_in_ranges_from_the_fermi_level": {"−1.5 to 0 eV": 0.27, "−0.3 to 0 eV": 0.23, "0 to 0.3 eV": 0.11, "0 to 1.5 eV": 0.25}, "shares_at_the_fermi_level_percent": {"V 3d": 81, "B 2p": 17, "the rest": 2}, "states_at_the_fermi_level_per_eV_per_atom_of_its_element": {"V 3d": 0.41, "B 2p": 0.029}}, "ground_state": {"method": "r²SCAN", "program": "our DFT code", "energy_above_hull_meV_per_atom": 51, "magnetic_order": "none"}, "notes_on_the_results": {"notes": ["Within 1.5 eV of the Fermi level the density of states, per eV and atom and averaged over about 0.1 eV, is highest (0.41) at −0.45 eV. It stays above half of that from −1.23 to −0.12 eV. Within 1.5 eV of the Fermi level it is lowest (0.097) at +0.10 eV.", "The remaining notes are on the crystal's structure and ground state.", "Another structure of this formula, one from OQMD in space group C2/m, lies 16 meV per atom below the crystal."]}, "run_times": {"this_property": ["Our DFT code, r²SCAN single point with density of states (8 atoms, 14×14×14 k-mesh, 26×26×26 k-mesh for the density of states): 17 s on 16 vCPUs (AMD EPYC)."]}}